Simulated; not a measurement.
{"formula": "K2LiReO4", "space_group": "I-4", "property": "relaxed structure and formation energy", "method": {"name": "r²SCAN", "program": "dft", "known_error": "On oxides and halides in our tests, it missed measured formation enthalpies by 0.07 eV per atom and volumes by 1% on average. Its competing phases and elements may have used any of our builds. Put on one zero, their energies agreed within 0.13 meV per atom in nine of ten, but about one magnetic run in fifty ended in another state."}, "notes": ["A learned potential took the relaxation's first steps, and DFT finished it. No distortion of lower symmetry was looked for, except any that an order of spins or orbitals brings, so the crystal may be unstable against one.", "The values with spin–orbit coupling rest on a further run, with no atom moved. All the others leave it out.", "The hull is built from a list of measured and predicted phases of these elements, in the same method. Most of those were relaxed by a learned potential and then loosely by DFT, which in a few left the potential's cell as it was.", "In our tests the cohesive energies of 22 transition metals missed by 0.4 eV per atom on average, and a compound carries its elements' errors in proportion.", "A label such as K1 counts that element's sites, in the structure's order.", "The formation energy is relative to bcc K, bcc Li, hcp Re and O₂ molecules.", "Our list of phases has no other structure of this formula, so none was compared.", "The gap in r²SCAN is typically 20 to 30% too narrow, by our tests."], "values": {"formation_energy_eV_per_atom": -1.874, "energy_above_hull_meV_per_atom": 71, "cohesive_energy_eV_per_atom": 4.65, "band_gap_eV": 1.92, "gap_is_direct": false, "least_direct_gap_eV": 2.03, "density_g_per_cm3": 4.47, "volume_Å3_per_atom": 15.57, "magnetic_order": "none", "formation_energy_with_spin_orbit_eV_per_atom": -1.868, "band_gap_with_spin_orbit_eV": 1.82, "least_direct_gap_with_spin_orbit_eV": 1.92, "dimensions_of_bonding": 3, "is_polar": false, "nearest_neighbours_Å": {"Re–O": 1.82, "Li–O": 2.01, "K–O": 2.68}, "neighbours": {"K1": "8 O (4 at 2.82 and 4 at 2.96 Å)", "K2": "4 O at 2.68 Å [KO₄, with angles of 92 and 156°; 4 more O at 3.45 Å]", "Li": "4 O at 2.01 Å [LiO₄ tetrahedron]", "Re": "4 O at 1.82 Å [ReO₄, with angles of 95 and 145°]", "O": "1 Re at 1.82 Å, 1 Li at 2.01 Å and 3 K (1 at 2.68, 1 at 2.82 and 1 at 2.96 Å)"}, "shortest_distances_of_other_pairs_Å": {"K–K": 3.45, "K–Li": 3.45, "K–Re": 3.45, "Li–Re": 3.45}, "lowest_mixture_of_other_formulas": [{"formula": "K2ReO3", "space_group": "P6_3/mcm", "share_of_atoms": 0.5, "formation_energy_eV_per_atom": -1.848, "structure_is_by_analogy": true}, {"formula": "K3ReO5", "space_group": "P3_121", "share_of_atoms": 0.25, "formation_energy_eV_per_atom": -1.99, "structure_is_by_analogy": true}, {"formula": "Li5ReO6", "space_group": "C2/m", "share_of_atoms": 0.167, "formation_energy_eV_per_atom": -2.145, "structure_is_from": "the Materials Project"}, {"formula": "Li2O", "space_group": "Fm-3m", "share_of_atoms": 0.083, "formation_energy_eV_per_atom": -1.982, "structure_is_from": "the Materials Project"}], "energy_above_that_mixture_meV_per_atom": 71}, "structure": {"cell": {"a": 5.934, "c": 7.075}, "sites": [["K", "2a", 0, 0, 0], ["K", "2c", 0, 0.5, 0.25], ["Li", "2b", 0, 0, 0.5], ["Re", "2d", 0, 0.5, 0.75], ["O", "8g", 0.1279, 0.238, 0.6719]], "relaxed_in": "r²SCAN", "before_relaxation": {"source": "a calculated one from the Alexandria database", "space_group": "I-4", "cell": {"a": 6.029, "c": 7.243}, "sites": [["K", "2a", 0, 0, 0], ["K", "2c", 0, 0.5, 0.25], ["Li", "2b", 0, 0, 0.5], ["Re", "2d", 0, 0.5, 0.75], ["O", "8g", 0.1252, 0.2374, 0.6735]]}}, "notes_on_the_results": {"notes": ["Through its 4 O, Li shares corners with 4 Re. Through its 4 O, Re shares corners with 4 Li. That count leaves out K.", "No moments survive from a start with parallel spins.", "The band gap is indirect, from the zone-boundary point k = (0.5, 0.5, 0.5) to Γ. The least direct gap lies at a point near k = (0.4, 0.16, 0.38). Here k is in the reciprocal axes of the conventional cell."]}, "run_times": {"relaxation_and_ground_state": ["The learned potential PET-MAD, first guess at the structure, which DFT may not use (8 atoms): 15 s on 4 vCPUs (AMD EPYC).", "r²SCAN single point, 3 runs (8 atoms): from 6 s (4×4×4 k-mesh) to 12 s (7×7×7 k-mesh) on 4 vCPUs (Intel Xeon), summing to 27 s.", "r²SCAN relaxation (8 atoms, 72 k-points, 6 steps): 11 s on 4 vCPUs (Intel Xeon).", "r²SCAN single point with band energies, 3 runs (8 atoms, 72 k-points): from 8 s (bands at 17 k-points) to 13 s (bands at 82 k-points) on 4 vCPUs (Intel Xeon), summing to 32 s.", "r²SCAN+SOC single point with band energies (8 atoms, 4×4×4 k-mesh, bands at 11 k-points): 13 s on 4 vCPUs (Intel Xeon).", "Together these used 6.5 vCPU-minutes."]}}